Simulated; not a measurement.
{"formula": "Ru4AuAl5", "space_group": "P4/mmm", "property": "electric field gradients and quadrupole couplings", "method": {"name": "r²SCAN", "program": "dft", "known_error": "These runs use's own PAW data, which differ from the ground state's."}, "notes": ["The gradients are for atoms at rest. Vzz is the tensor's principal value of largest size. A coupling is the size of eQVzz/h, for the isotope's tabulated quadrupole moment Q (Stone, IAEA, INDC(NDS)-0833, 2021). A site's number counts its element's sites in the structure's order.", "Spin–orbit coupling is left out, which can move the gradients at and beside Au. In our tests it moved some heavy elements' by next to nothing, and Bi's in Bi₂Se₃ by over half."], "structure": {"cell": {"a": 3.04, "c": 14.864}, "sites": [["Ru", "2g", 0, 0, 0.2009], ["Ru", "2g", 0, 0, 0.4008], ["Au", "1a", 0, 0, 0], ["Al", "1d", 0.5, 0.5, 0.5], ["Al", "2h", 0.5, 0.5, 0.1161], ["Al", "2h", 0.5, 0.5, 0.3044]], "relaxed_in": "r²SCAN", "starting_structure": "a calculated one from the Alexandria database"}, "values": {"sites": {"Ru1": {"Vzz_1e21_V_per_m2": 4.72, "asymmetry": 0.0, "isotope": "101Ru", "quadrupole_coupling_size_MHz": 52.5, "highest_NQR_line_MHz": 15.8}, "Ru2": {"Vzz_1e21_V_per_m2": -1.78, "asymmetry": 0.0, "isotope": "101Ru", "quadrupole_coupling_size_MHz": 19.9, "highest_NQR_line_MHz": 5.96}, "Au": {"Vzz_1e21_V_per_m2": -22.2, "asymmetry": 0.0, "Vzz_axis": "along c (towards a neighbouring Ru)", "isotope": "197Au", "quadrupole_coupling_size_MHz": 293, "highest_NQR_line_MHz": 147}, "Al1": {"Vzz_1e21_V_per_m2": -0.08, "asymmetry": 0.0, "isotope": "27Al", "quadrupole_coupling_size_MHz": 0.299, "highest_NQR_line_MHz": 0.09}, "Al2": {"Vzz_1e21_V_per_m2": 1.57, "asymmetry": 0.0, "isotope": "27Al", "quadrupole_coupling_size_MHz": 5.58, "highest_NQR_line_MHz": 1.67}, "Al3": {"Vzz_1e21_V_per_m2": -0.14, "asymmetry": 0.0, "isotope": "27Al", "quadrupole_coupling_size_MHz": 0.496, "highest_NQR_line_MHz": 0.149}}}, "ground_state": {"method": "r²SCAN", "program": "dft", "energy_above_hull_meV_per_atom": 39, "magnetic_order": "none"}, "notes_on_the_results": {"notes": ["By Löwdin's projections in the DFT code, Au's d orbitals hold 9.58 electrons, and dxy + dx²−y² − (dxz + dyz)/2 − dz² is +0.05, with z along the axis of Vzz. These counts move charge from anions to cations, so they compare only between sites with like neighbours, and to about 0.03 electron. A positive imbalance makes Vzz more positive, but uneven p orbitals, which aren't counted, often outweigh it.", "The gradient at Au is less sure than the known error says. Those of linear gold(I) were 11 to 38% too small, and those of square-planar gold(III) up to 1.9 mm/s off, most of all where the measured one is near zero.", "At Ru1, Ru2, Al1, Al2 and Al3, a coarser mesh of k-points may change the gradient by up to a quarter, or by 0.04 × 10²¹ V/m² where it is small."]}, "run_times": {"this_property": ["r²SCAN single point with electric field gradients (10 atoms, 2,888 k-points): 81 s on 4 vCPUs (Intel Xeon).", "r²SCAN single point with electric field gradients on a coarser k-mesh as a check (10 atoms, 1,350 k-points): 31 s on 4 vCPUs (Intel Xeon).", "r²SCAN single point (10 atoms, 676 k-points): 17 s on 4 vCPUs (AMD EPYC).", "Together these used 8.6 vCPU-minutes."]}}